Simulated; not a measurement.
{"formula": "MgHgS2", "space_group": "P3m1", "property": "thermal expansion", "method": {"name": "the quasi-harmonic approximation to first order (Grüneisen's relation), by finite displacements in r²SCAN", "program": "The DFT code for the forces and stresses, with our own scripts for the phonons and their sums", "known_error": "In our test of r²SCAN on 31 insulators without moments, mostly simple and all bonded in three dimensions, the mean coefficient near 300 K was typically 9% from the measured one, and nine in ten were within 20%, while the seven whose axes were compared, all uniaxial, were typically 1 × 10⁻⁶/K off along an axis and 4 at worst, which a crystal that expands more may exceed."}, "notes": ["The phonons are frozen waves at 8 special wavevectors, in supercells of up to 24 atoms, with the crystal pulled and pushed by up to 0.8%.", "The modes and the stiffness are kept as at 0 K, so above 300 K a real crystal's coefficient usually rises further than these do.", "The full quasi-harmonic approximation, which lets the crystal soften as it swells and here, as a simplification, takes each frequency as a straight line in the strain, tends to overshoot in insulators.", "The listed modes are at the volume of 0 K, and their Grüneisen parameters are for pressure from all sides. A single mode's is less sure than a group's, above all at a low frequency.", "Left out are defects, melting and other changes of phase, and any anharmonicity beyond the modes' shift with strain.", "A mean coefficient is over the directions, and at one temperature unless a range is named. The bulk moduli are Reuss's bound. Those at 0 and 300 K are the static lattice's at those temperatures' volumes, so they have only the softening that comes from swelling. The modes are grouped by frequency, and their Grüneisen parameters are weighted by heat capacity. Those, the thermal pressures and any compliances are at the volume of 0 K with zero-point motion, and the mean coefficient is the thermal pressure over three times the modulus there.", "Wavevectors q are in the reciprocal axes of the conventional cell.", "The values leave out spin–orbit coupling."], "caution": "The crystal's structure or ground state is in some doubt; see the notes after the results.", "structure": {"cell": {"a": 4.108, "c": 6.66}, "sites": [["Mg", "1a", 0, 0, 0], ["Hg", "1b", "1/3", "2/3", 0.4892], ["S", "1a", 0, 0, 0.6309], ["S", "1b", "1/3", "2/3", 0.105]], "relaxed_in": "r²SCAN", "starting_structure": "a calculated one from the Open Quantum Materials Database"}, "values": {"mean_linear_expansion_at_300_K_1e-6_per_K": 4.4, "expansion_by_axis_at_300_K_1e-6_per_K": {"a": 5.2, "b": 5.2, "c": 3.0}, "thermal_pressure_by_axis_at_300_K_MPa_per_K": {"a": 0.8, "b": 0.8, "c": 0.7}, "compliances_at_0_K_per_TPa": {"S11 + S12": 10.5, "S13": -4.63, "S33": 14.8}, "mean_linear_expansion_by_temperature_1e-6_per_K": {"100 K": -0.4, "200 K": 3.2, "300 K": 4.4, "400 K": 5.0, "500 K": 5.2, "700 K": 5.4, "1000 K": 5.6, "1300 K": 5.6}, "mean_linear_expansion_from_300_to_1000_K_1e-6_per_K": 5.3, "fully_quasi_harmonic_expansion_at_300_K_1e-6_per_K": 4.6, "mean_gruneisen_parameter_at_300_K": 0.5, "mean_frequency_by_third_of_the_modes_cm-1": {"lowest": 57, "middle": 210, "highest": 313}, "gruneisen_parameter_by_third_of_the_modes": {"lowest": -1.0, "middle": 1.1, "highest": 1.7}, "part_of_mean_expansion_by_third_of_the_modes_1e-6_per_K": {"lowest": -3.4, "middle": 3.3, "highest": 4.5}, "thermal_pressure_at_300_K_MPa_per_K": 0.77, "zero_point_swelling_percent_of_volume": 0.51, "volume_at_300_K_Å3_per_atom": 24.49, "density_at_300_K_g_per_cm3": 4.9, "static_bulk_modulus_GPa": 59, "bulk_modulus_at_0_K_GPa": 58, "bulk_modulus_at_300_K_GPa": 57, "heat_capacity_at_constant_pressure_at_300_K_J_per_K_mol_atoms": 22.8, "specific_heat_at_300_K_J_per_g_K": 0.316, "calculated_wavevectors": [{"at": "q = (1/6, 0, 0)", "percent_of_zone": 11.1, "modes_as_cm-1_and_gruneisen_parameter": [[20, -2.5], [25, -0.8], [44, 0.0], [66, -1.6], [108, 0.4], [153, 1.5], [208, 1.68], [247, 1.42], [266, 1.13], [318, 1.79], [322, 1.96], [363, 1.44]]}, {"at": "q = (1/6, 0, 1/2)", "percent_of_zone": 11.1, "modes_as_cm-1_and_gruneisen_parameter": [[26, -2.0], [35, -0.7], [61, 0.5], [77, -1.4], [119, 0.4], [172, 1.08], [206, 1.81], [225, 1.64], [268, 1.38], [321, 1.95], [325, 1.72], [369, 1.29]]}, {"at": "M", "percent_of_zone": 5.6, "modes_as_cm-1_and_gruneisen_parameter": [[22, -5.1], [40, -0.3], [73, 0.0], [102, -1.6], [162, 0.6], [232, 1.02], [236, 1.48], [268, 1.3], [279, 1.46], [314, 1.42], [318, 2.15], [322, 1.93]]}, {"at": "L", "percent_of_zone": 5.6, "modes_as_cm-1_and_gruneisen_parameter": [[25, -3.6], [32, -2.3], [58, -1.1], [110, -1.4], [163, 0.5], [231, 1.3], [235, 1.57], [272, 1.03], [284, 1.28], [305, 2.05], [317, 2.14], [333, 1.52]]}, {"at": "q = (1/6, 1/6, 0)", "percent_of_zone": 11.1, "modes_as_cm-1_and_gruneisen_parameter": [[28, -1.5], [36, -0.5], [59, -0.1], [102, -0.8], [145, 0.7], [176, 1.15], [231, 1.51], [259, 1.33], [266, 1.34], [313, 1.81], [321, 2.04], [352, 1.46]]}, {"at": "q = (1/6, 1/6, 1/2)", "percent_of_zone": 11.1, "modes_as_cm-1_and_gruneisen_parameter": [[30, -1.4], [36, -1.1], [57, -0.2], [110, -0.7], [152, 0.4], [191, 1.15], [228, 1.64], [240, 1.56], [271, 1.37], [319, 1.79], [320, 2.01], [356, 1.35]]}, {"at": "q = (1/3, 1/6, 0)", "percent_of_zone": 22.2, "modes_as_cm-1_and_gruneisen_parameter": [[31, -1.5], [39, -0.4], [70, 0.0], [129, -0.7], [161, 0.6], [221, 1.02], [249, 1.41], [261, 1.41], [275, 1.42], [309, 1.63], [321, 2.08], [328, 1.77]]}, {"at": "q = (1/3, 1/6, 1/2)", "percent_of_zone": 22.2, "modes_as_cm-1_and_gruneisen_parameter": [[30, -2.6], [34, -1.1], [55, -1.3], [136, -0.6], [160, 0.5], [225, 1.27], [247, 1.42], [259, 1.38], [279, 1.29], [309, 1.9], [321, 2.1], [331, 1.52]]}]}, "ground_state": {"method": "r²SCAN", "program": "dft", "energy_above_hull_meV_per_atom": 40, "magnetic_order": "none"}, "notes_on_the_results": {"notes": ["As a check, a set that samples the zone more coarsely (3 special wavevectors, in supercells of up to 16 atoms) gives a mean coefficient of 4.5 × 10⁻⁶/K and a mean Grüneisen parameter of 0.50, both at 300 K. Along an axis the two sets' coefficients differ by up to 0.1 × 10⁻⁶/K. Both sets were chosen by the learned potentials PET-OMAD and PET-MAD, which give 3.6 and 3.5 × 10⁻⁶/K for the mean coefficient at 300 K, on structures that the potentials relaxed and DFT didn't.", "In the coarser set of wavevectors, the Grüneisen parameters of the groups of modes differ by up to 0.02, and their mean frequencies by up to 5%.", "Modes with a negative Grüneisen parameter, which stiffen as the crystal swells, take 3.6 × 10⁻⁶/K from the mean coefficient, which is 45% of what the rest adds. In the coarser set that share is 44%. They lie at 47 cm⁻¹ on average, with 71% of their kinetic energy on Hg.", "In DFT the crystal has no imaginary mode at the wavevectors that were calculated for these numbers, near the volume that zero-point motion gives it. It is stable throughout the zone in the learned potentials PET-OMAD, PET-MAD and PET-OMat, on structures that the potentials relaxed and DFT didn't.", "A separate calculation of its harmonic spectrum, by frozen waves, found no imaginary mode at its own wavevectors.", "The remaining notes are on the crystal's structure and ground state.", "Another structure of this formula, one from Alexandria in space group Pna2_1, lies 5 meV per atom below the crystal.", "Without spin–orbit coupling, a narrow gap in r²SCAN of a compound of Sb, Te, Hg or Tl can be too wide as well as too narrow."]}, "run_times": {"this_property": ["The learned potential PET-OMAD, relaxation, and quasi-harmonic phonons in supercells (4-atom unit cell): 1.8 min on 4 vCPUs (AMD EPYC).", "The learned potential PET-MAD, relaxation, and quasi-harmonic phonons in supercells (4-atom unit cell): 2.1 min on 4 vCPUs (AMD EPYC).", "The learned potential PET-OMat, relaxation, and quasi-harmonic phonons in supercells (4-atom unit cell): 1.9 min on 4 vCPUs (AMD EPYC).", "r²SCAN single point, 80 runs: from 6 s (4 atoms, 288 k-points) to 47 s (8 atoms, 128 k-points) on 4 vCPUs, summing to 39 min.", "r²SCAN single point, 320 runs: from 6 s (16 atoms, 64 k-points) to 56 s (24 atoms, 48 k-points, 530 eV cutoff) on 16 vCPUs, summing to 98 min.", "Together these used 29 vCPU-hours."]}}